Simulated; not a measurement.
{"formula": "MgIn2S4", "space_group": "Fd-3m", "property": "point defect", "of": {"defect": "S on In's site"}, "method": {"name": "HSE06 supercell at one k-point, with the atoms held where r²SCAN left them after a search in PBEsol, and corrected for its size", "program": "VASP 6.6.1, with our DFT code for the band gap and the permittivities, and pydefect 0.10.1 for the correction"}, "notes": ["The remaining notes are on the crystal's structure and ground state.", "The gap in r²SCAN is typically 20 to 30% too narrow, by our tests."], "caution": "Some of these results are doubtful; see the notes after them.", "structure": {"origin_choice": 2, "cell": {"a": 10.8}, "sites": [["Mg", "8a", 0.125, 0.125, 0.125], ["In", "16d", 0.5, 0.5, 0.5], ["S", "32e", 0.257, 0.257, 0.257]], "relaxed_in": "r²SCAN", "starting_structure": "a calculated one from the Materials Project"}, "values": {"host_band_gap_eV": 2.75, "stable_charges": [1, 0, -1, -3], "transition_levels": [{"charges": "+1/0", "above_valence_band_eV": 1.07, "below_conduction_band_eV": 1.68}, {"charges": "0/-1", "above_valence_band_eV": 1.72, "below_conduction_band_eV": 1.03}, {"charges": "-1/-3", "above_valence_band_eV": 2.29, "below_conduction_band_eV": 0.46}]}, "ground_state": {"method": "r²SCAN", "program": "our DFT code", "energy_above_hull_meV_per_atom": 0, "magnetic_order": "none"}, "notes_on_the_results": {"notes": ["Charges from +3 to −3 were calculated, in a supercell of 56 atoms whose images lie 10.8 Å apart. There, at one mean-value k-point, away from Γ, VASP relaxed 26 defect structures with PBEsol, and then, with r²SCAN, the best at each charge that the defect held. A relaxation stops, often at its first step in the second functional, once it is predicted to gain under 4 meV more in the first or 8 meV in the second, and that gain is counted. One that runs out of steps may have up to 50 meV left. The size correction (after Kumagai and Oba) uses a static permittivity of 11.4.", "VASP then ran HSE06 on five of the defect's structures and on the perfect cell, with the atoms held. Those are the states that were stable in r²SCAN or might become so, and the hybrid hasn't tested any other charge. The valence-band top is the perfect cell's highest level, moved by r²SCAN's step from its k-point to the true top, and the gap of 2.7 eV is HSE06's by our DFT code.", "As the Fermi level rises through the gap, the defect's charge goes from +1 to 0, then −1, then −3. (+1/0) lies 1.07 eV above the valence-band top and 1.68 eV below the conduction-band bottom. (0/−1) lies 1.72 eV above the valence-band top and 1.03 eV below the conduction-band bottom. (−1/−3) lies 2.29 eV above the valence-band top and 0.46 eV below the conduction-band bottom. It takes more than one electron at once (negative U), and there the charge −2 lies 0.19 eV higher.", "Counting from the valence-band top, the study from r²SCAN's energies, in the same gap, has (+1/0) at 1.27 eV; (0/−1) at 1.84 eV; (−1/−3) at 2.26 eV.", "At a charge of +1, it has 6 S at 2.41 to 2.54 Å, where In had 6 S at 2.63 Å. At a charge of 0, with one unpaired electron and 89% of the atoms' spin on three S, it has 2 S at 2.11 Å, where In had 6 S at 2.63 Å (of which 4 S are now 2.89 to 3.02 Å away), and lies 0.6 Å off the site. At a charge of −1, it has 2 S at 2.06 to 2.14 Å, where In had 6 S at 2.63 Å (of which 4 S are now 2.89 to 3.68 Å away), and lies 1.3 Å off the site. At a charge of −3, it has 1 S at 2.12 Å and 1 Mg at 2.55 Å, where In had 6 S at 2.63 Å (of which 5 S are now 2.88 to 4.54 Å away), and lies 2.2 Å off the site, and one S atom has moved 0.9 Å away from the defect's site.", "At a charge of −3 it has moved so far that it is really an interstitial beside a vacancy. Only the nearest neighbours are listed, so longer bonds may be left out.", "HSE06 often makes so wide a gap too narrow, by a few tenths of an eV or, in the widest, by over 2 eV, so levels may lie further from one edge or both than is given, and one just inside the true gap may be missed.", "The remaining notes are on the crystal's structure and ground state.", "Only estimates put some other structures of this formula higher, so one may still be lower. They rest partly on a stored DFT result in our DFT code's r²SCAN+rVV10, shifted by a fit to the scale of our DFT code's r²SCAN, and partly on a structure that a learned potential relaxed, and DFT didn't."], "on_the_method": {"known_error": "This sort of defect wasn't checked systematically, but donors' levels deeper than 0.1 eV were 0.3 eV from measured ones on average, and anion vacancies' 0.5 eV."}}, "run_times": {"this_property": ["Our DFT code, r²SCAN single point (14 atoms, 3×3×3 k-mesh): 3 s on 4 vCPUs (Intel Xeon 6975P-C).", "Our DFT code, HSE06 single point with band energies (14 atoms, 3×3×3 k-mesh, bands at 1 k-point): 76 s on 16 vCPUs (AMD EPYC).", "Our DFT code, r²SCAN single point with band energies (14 atoms, 4×4×4 k-mesh, bands at 4 k-points): 6 s on 4 vCPUs (AMD EPYC).", "Our DFT code, r²SCAN DFPT Γ-point phonons, permittivity and Born charges with their ground state (14 atoms, 4×4×4 k-mesh, further k-points of its own for the field's response): 32 s on 16 vCPUs (AMD EPYC).", "pydefect, finite-size charge corrections, 31 runs: 2 to 3 s each on 4 vCPUs, summing to 71 s.", "Its runs, timed or not, include those on the perfect crystal, and the semilocal search for the defect's structures."]}}